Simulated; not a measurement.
{"formula": "Ba2CaPt4Sb3", "space_group": "P-4m2", "property": "plasma frequency and Fermi velocity", "method": {"name": "r²SCAN+rVV10", "program": "The DFT code and BoltzTraP2 26.3.1", "known_error": "In our tests on 28 metals, its plasma frequencies missed the measured ones by 13% in the median and were mostly too high, most of all in the magnets Fe and FeSn, at 1.7 and 2.6 times the measured."}, "notes": ["BoltzTraP2 interpolated the bands from 92 irreducible k-points. The sums over the Fermi surface are at 300 K, without spin–orbit coupling. The plasma frequency is Drude's, unscreened. All electrons are taken to have one mean free path λ, which isn't calculated. Correlations that make electrons heavier are left out."], "structure": {"cell": {"a": 4.72, "c": 10.934}, "sites": [["Ba", "2g", 0, 0.5, 0.2638], ["Ca", "1a", 0, 0, 0], ["Pt", "1c", 0.5, 0.5, 0.5], ["Pt", "1d", 0, 0, 0.5], ["Pt", "2g", 0, 0.5, 0.8619], ["Sb", "1b", 0.5, 0.5, 0], ["Sb", "2g", 0, 0.5, 0.6197]], "relaxed_in": "r²SCAN+rVV10", "starting_structure": "a calculated one from the Alexandria database"}, "values": {"plasma_frequency_eV": 3.48, "rms_fermi_velocity_1e5_m_per_s": 5.05, "resistivity_times_mean_free_path_1e-16_ohm_m2": 22.1, "lowest_plasma_frequency_eV": 2.88, "highest_plasma_frequency_eV": 3.74, "resistivity_times_mean_free_path_along_best_axis_1e-16_ohm_m2": 17.4, "resistivity_times_mean_free_path_along_worst_axis_1e-16_ohm_m2": 46.9}, "ground_state": {"method": "r²SCAN+rVV10", "program": "dft", "energy_above_hull_meV_per_atom": 69, "magnetic_order": "none"}, "notes_on_the_results": {"notes": ["The plasma frequency is 3.74 eV in the ab plane and 2.88 along c, with a root mean square of 3.48. On their own k-mesh, these sums have 0.44 states per eV and atom at the Fermi level.", "The resistivity times λ is 17.4 × 10⁻¹⁶ Ω m² in the ab plane and 46.9 along c, with a harmonic mean of 22.1."]}, "run_times": {"this_property": ["r²SCAN+rVV10 single point with band energies, 3 runs (10 atoms, 196 k-points): from 8 s (bands at 40 k-points) to 29 s (bands at 320 k-points) on 16 vCPUs (AMD EPYC), summing to 51 s.", "BoltzTraP2, band interpolation and Boltzmann transport, 2 runs (10 atoms, 5 bands): 5 s (40 irreducible k-points) and 5 s (92 irreducible k-points) on 4 vCPUs (AMD EPYC).", "Together these used 14 vCPU-minutes."]}}